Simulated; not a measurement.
{"step": "HCOOH* → HCO* + OH*", "face": "Ru(10-11)", "about": "Part of a network of reactions for the thermal atomic layer deposition of Ru on itself. The slab was cut from the crystal at rev-vdW-DF2's lattice (a = 2.711, c = 4.276 Å), and is 6.5 Å thick, with its lowest 50% of atoms held. In rev-vdW-DF2 its surface energy is 10% above that of the lowest face that was tried, (0001). In rev-vdW-DF2's tests of this slab with Cl, CO and an adatom, a finer k-mesh than the energies' moved an energy of adsorption by up to 0.02 eV (1.0%), a wider cell (where the site was the same) by 0.008 eV (0.4%), and more held layers by 0.09 eV (4.8%), where the percentages are of those energies' mean size.", "method": "Plane-wave PAW DFT in our DFT code. rev-vdW-DF2 made the structures and vibrations, from starts that learned potentials proposed, and r²SCAN+rVV10, optB88-vdW and RPBE are single points on those structures. optB88-vdW is close kin to rev-vdW-DF2, so their agreement shows little, and RPBE has no dispersion, so it binds large fragments too weakly. A star marks what is adsorbed. Each fragment is alone in its cell on a clean face, where a film that grows is crowded and rough. Energies are electronic, with no zero-point energy unless they say so. The slab is Ru56, with its lowest 28 atoms held, in a cell of 0.93 nm² by 22.5 Å, with a dipole correction. Its k-mesh is 2×2 shifted for structures and 3×3 for energies, which are extrapolated from a Gaussian smearing of 0.2 eV. Each energy had a search for lower electronic states. rev-vdW-DF2's also tested for a magnet, and the other methods have spin only where it found one. Wavenumbers are with the slab held still, so by the reduced mass the stretch of a bond to one of its atoms is too low, by up to about half where that atom is much the lighter. Reactants and products are each at their lowest found, and apart, from runs that aren't among those timed here. Free molecules and solids were relaxed in rev-vdW-DF2 too, in cells and meshes of their own, and each method has one cutoff for them and the slab. Atoms count as bonded within 1.22 times the sum of their covalent radii plus 0.1 Å, and hollows of different stacking aren't told apart.", "search": "The learned potential PET-MAD began 18 scans and 40 guesses with the bonds half made, and refined the lowest, which it also tried at 24 other places. Another learned potential climbed from 32 copies of the lowest tops. DFT tried 4 of the lowest paths, and a lower one may exist. Moves between sites and conformers are taken to be faster than the step. One calculator jumped between all these structures, which is the likely cause of any warning on its trajectory's energy.", "known_errors": ["Against 15 barriers of small molecules on Ru, Rh, Ir and NiAl, derived from measurements (three are those of functionals that match molecular beams, one of them RPBE), the mean absolute error was 0.41 eV (46% of the mean size) in rev-vdW-DF2, 0.50 (55%) in r²SCAN+rVV10, 0.35 (39%) in optB88-vdW and 0.16 (18%) in RPBE. On average rev-vdW-DF2 put the 7 from the gas 0.56 eV (77%) too low, the 5 splittings on the surface 0.29 eV (31%) too low and the 3 recombinations 0.28 eV (22%) too high. In rev-vdW-DF2, 29 differences between them of over 0.2 eV (0.87 on average) were 58% off, and 86% had the right sign. So rev-vdW-DF2 missed our pass mark (0.2 eV and 25%, with differences under 50% off and 85% right in sign). RPBE met it. Trends between faces are barely tested. No measured case had a halogen, a precursor or a large ligand, or was on Mo or a silicide.", "A random 162 steps were searched again on PET-MAD alone, about three times as hard and from another seed. In rev-vdW-DF2 its top was over 0.1 eV lower (about 14% of a typical barrier) in 24, and that much higher in 11. Only 10 of the lower ones were converged saddles that lead to the products, and those were at most 0.5 eV lower.", "As a test of the program alone, VASP made r²SCAN+rVV10 single points on the same structures for 1099 steps of smaller fragments without spin. Its barriers differed from our DFT code's by a mean 0.004 eV (0.6% of their mean size), and by at most 0.03."], "outcome": "The top is a saddle that was converged on DFT's forces, with a negative curvature along its mode. DFT relaxations from its two sides gave the structures before and after it. Those could stop at 0.05 eV/Å, so either may be a shelf and no true minimum.", "top_above_the_reactants_eV": {"rev-vdW-DF2": 0.24, "r²SCAN+rVV10": 0.3, "optB88-vdW": 0.21, "RPBE": 0.12, "range": "0.18 eV, 83% of their mean size (0.09 eV without RPBE)"}, "top_above_the_free_molecule_eV": {"rev-vdW-DF2": -0.84, "r²SCAN+rVV10": -1.06, "optB88-vdW": -0.86, "RPBE": 0.11, "range": "1.17 eV, 163% of their mean size (0.22 eV without RPBE)", "signs": "differ, but only by RPBE's"}, "reaction_energy_eV": {"rev-vdW-DF2": -1.13, "r²SCAN+rVV10": -1.23, "optB88-vdW": -1.1, "RPBE": -1.01, "range": "0.22 eV, 20% of their mean size (0.13 eV without RPBE)", "signs": "agree"}, "rates": {"about": "By transition-state theory, at kT/h over the highest in free energy of the top and the two sides, with no tunnelling, diffusion or count of equivalent paths. Where two fragments meet, a constant is per site, and is to be multiplied by both coverages. The adsorbate's atoms vibrate harmonically on a rigid slab, with imaginary modes and those under 50 cm⁻¹ raised to that, which understates the entropy of what is loosely bound.", "°C": [200, 300, 400], "forward": {"rev-vdW-DF2_zero_point_change_to_the_top_eV": -0.06, "rev-vdW-DF2_prefactor_over_the_top_at_300_°C_per_s": "1.9e+13", "log10_rate_constant_per_s": {"rev-vdW-DF2": [11.3, 11.7, 12.0], "r²SCAN+rVV10": [10.6, 11.2, 11.5], "optB88-vdW": [11.6, 12.0, 12.2], "RPBE": [12.6, 12.8, 12.9], "range": [2.0, 1.6, 1.4], "range_without_RPBE": [1.0, 0.8, 0.7]}}, "backward": {"rev-vdW-DF2_zero_point_change_to_the_top_eV": 0.02, "rev-vdW-DF2_prefactor_over_the_top_at_300_°C_per_s": "1.2e+13", "log10_rate_constant_per_s": {"rev-vdW-DF2": [-1.8, 0.8, 2.7], "r²SCAN+rVV10": [-3.4, -0.5, 1.5], "optB88-vdW": [-1.1, 1.4, 3.1], "RPBE": [0.8, 2.9, 4.5], "range": [4.2, 3.4, 3.0], "range_without_RPBE": [2.3, 1.9, 1.6]}}, "from_the_gas": {"about": "Of an ideal gas that is trapped at every collision, and then either leaves or takes this step, on 15 sites a nm².", "collisions_per_site_and_s_at_10_Pa": [12000.0, 11000.0, 10000.0], "log10_chance_per_collision": {"rev-vdW-DF2": [0.0, 0.0, 0.0], "r²SCAN+rVV10": [0.0, 0.0, 0.0], "optB88-vdW": [0.0, 0.0, 0.0], "RPBE": [-5.7, -5.4, -5.2], "range": [5.7, 5.4, 5.2], "range_without_RPBE": [0.0, 0.0, 0.0]}}}, "in_rev-vdW-DF2": {"apart": {"HCOOH*": "O to 2 Ru; C to 1 Ru; O to 1 Ru", "HCO*": "C to 2 Ru; O to 2 Ru", "OH*": "O to 3 Ru"}, "along_the_path": {"before": {"eV_against_the_top_on_the_structures_mesh": -0.18, "parting_C2–O4_Å": 1.5, "bonded": "O to 1 Ru (×2); C to 1 Ru"}, "top": {"eV_against_the_top_on_the_structures_mesh": 0.0, "parting_C2–O4_Å": 1.92, "bonded": "O to 1 Ru (×2); C to 1 Ru"}, "after": {"eV_against_the_top_on_the_structures_mesh": -0.27, "parting_C2–O4_Å": 2.99, "bonded": "O to 1 Ru (×2); C to 1 Ru"}}, "at_the_top": {"bonds_to_the_slab_Å": {"O1–Ru(s)": [2.06], "C2–Ru(s)": [2.07], "O4–Ru(s)": [2.04]}, "own_bonds_Å": {"O1–C2": 1.29, "C2–H3": 1.1, "O4–H5": 0.98}, "bader_charge_e": -0.7, "bader_charges_e": {"O1": -1.05, "C2": 0.69, "H3": 0.07, "O4": -0.95, "H5": 0.53}, "work_function_eV": {"clean": 5.2, "with_it": 5.08}, "d_band_centre_of_the_bonded_atoms_when_clean_eV": -1.38, "largest_move_of_a_slab_atom_Å": 0.1, "wavenumbers_cm-1": "303i 115 135 200 382 386 430 517 623 758 928 1173 1252 2916 3569", "structure_Å": "O1 0.00 0.00 1.93; C2 -0.83 -0.97 1.74; H3 -1.51 -1.21 2.58; O4 0.33 -2.47 2.03; H5 -0.23 -3.23 2.30; Ru(s) 0.85 0.16 0.06; Ru(s) -1.39 -1.25 -0.23; Ru(s) 0.84 -2.66 0.07"}}, "notes": ["No barrier was sought between the gas and its adsorbed state."], "run_times": ["a search for a fragment's poses with the learned potential PET-MAD (61 atoms): 352 s on 16 vCPUs (AMD EPYC).", "a search for a step's saddles with the learned potential PET-MAD (61 atoms): 626 s on 16 vCPUs (AMD EPYC).", "rev-vdW-DF2 search for a saddle and its ends in our DFT code, with the learned potential PET-MAD choosing the steps, 2 runs (61 atoms): 366 to 491 s each on 16 vCPUs (AMD EPYC, Intel Xeon).", "rev-vdW-DF2 relaxation of a slab in our DFT code (56 atoms): 27 s on 16 vCPUs (AMD EPYC).", "rev-vdW-DF2 single point on a slab in our DFT code, with a search for lower electronic states, 3 runs (56 to 61 atoms): 19 to 218 s each on 16 vCPUs (AMD EPYC).", "r²SCAN+rVV10 single point on a slab in our DFT code, with a search for lower electronic states, 2 runs (56 to 61 atoms): 134 to 256 s each on 16 vCPUs (AMD EPYC, Intel Xeon).", "optB88-vdW single point on a slab in our DFT code, with a search for lower electronic states, 2 runs (56 to 61 atoms): 45 to 94 s each on 16 vCPUs (AMD EPYC, Intel Xeon).", "RPBE single point on a slab in our DFT code, with a search for lower electronic states, 2 runs (56 to 61 atoms): 63 to 65 s each on 16 vCPUs (Intel Xeon).", "searches for saddles and their ends with a learned potential, and not DFT (61 atoms): 16 s on one shared H100.", "rev-vdW-DF2 force constants of an adsorbate by finite differences in our DFT code (61 atoms): 315 s on 16 vCPUs (AMD EPYC)."]}